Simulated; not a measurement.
{"formula": "NdFeO3", "space_group": "Pnma", "property": "surface energy and band edges", "of": {"face": "(1 0 0)", "termination": "2 O, with Nd at 0.86 Å beneath it as cut"}, "method": {"name": "r²SCAN+U (U = 2.5 eV on Fe) on a slab, with HSE06 for the band edges that are marked so", "program": "our DFT code", "known_error": "Magnets with a gap are untested, and on ten faces of other crystals ionisation energies were on average 0.8 eV too low in r²SCAN and 0.4 eV off in HSE06, and up to 1.7 and 1.1 too low. No slab in those tests had a U."}, "notes": ["The slab was started in the crystal's magnetic order, and no other was tried at the face.", "The band edges are the crystal's own, and leave out the face's states in the gap.", "The moments are sizes, for each element's outermost atoms, however deep those lie. Each is within a sphere whose radius is about 0.4 of its atom's shortest bond, so a change in that bond at the face changes the value by that alone.", "The cut breaks 14.1 Nd–O (2.44 to 2.59 Å) and 9.4 Fe–O (2.03 Å) bonds per nm², for the two new faces together.", "With a U, the d or f electrons at a face may have several states, and no other was sought.", "The band edges leave out the 4f levels of Nd, which may really lie in the gap and set the ionisation energy or the affinity.", "The slab is bare and stoichiometric. A learned potential (PET-OMat) chose its cut and starting positions, from which r²SCAN+U relaxed it, with its middle held. A reconstruction may have been missed.", "The remaining notes are on the crystal's structure and ground state.", "Nd is calculated as trivalent, with its 4f electrons held in the core, so their moment and levels are left out. Its PAW file is pslibrary's, regenerated with an added f projector that was set by agreement with VASP.", "In our tests on oxides, the gap in r²SCAN with a U missed measured ones by 0.5 eV on average, and was about as often too wide as too narrow.", "r²SCAN+U can choose the wrong magnetic order, or give one to a crystal that really has none."], "structure": {"cell": {"a": 5.62, "b": 7.786, "c": 5.458}, "sites": [["Nd", "4c", 0.0526, 0.25, 0.4872], ["Fe", "4a", 0, 0, 0], ["O", "4c", 0.4758, 0.25, 0.5879], ["O", "8d", 0.2065, 0.5468, 0.7064]], "relaxed_in": "r²SCAN+U (U = 2.5 eV on Fe)", "starting_structure": "a measured one from the Crystallography Open Database", "slab": {"atoms": 60, "thickness_A": 16.9, "surface_cell": {"a": 5.46, "b": 7.79, "gamma": 90.0}}}, "values": {"surface_energy_J_per_m2": 1.32, "ionisation_energy_eV": 6.14, "electron_affinity_eV": 3.45, "ionisation_energy_hse06_eV": 6.77, "electron_affinity_hse06_eV": 3.13, "gap_at_face_eV": 2.45, "filled_surface_states_above_valence_top_eV": 0.24, "tensile_surface_stress_averaged_over_directions_N_per_m": 1.0, "outer_atoms_move_out_from_slab_middle_A": {"O": -0.25}, "moment_within_spheres_of_topmost_atoms_μB": {"Fe": 3.77}, "their_moment_within_spheres_in_the_crystal_μB": {"Fe": 3.93}}, "ground_state": {"method": "r²SCAN+U", "program": "our DFT code", "energy_above_hull_meV_per_atom": 0, "magnetic_order_without_4f_moments": "antiferromagnetic"}, "run_times": {"this_property": ["The learned potential PET-OMat, first guess at the structure, which DFT may not use (20 atoms): 9 s on 4 vCPUs (Intel Xeon).", "The learned potential PET-OMat, screening and relaxations of candidate slabs, 4 runs (at most 96 atoms): from 85 s (1 face) to 4.7 min (12 faces) on 16 vCPUs (AMD EPYC), summing to 9.1 min.", "Our DFT code, r²SCAN+U relaxation in a fixed cell, 2 runs (40 atoms, 9 k-points, spin-polarised, cell with vacuum, 6 steps): 46 s to 1.7 min each on 16 vCPUs.", "Our DFT code, r²SCAN+U single point, 4 runs (spin-polarised): from 13 s (20 atoms, 60 k-points) to 1.9 min (40 atoms, 12 k-points, cell with vacuum) on 4 vCPUs (AMD EPYC), summing to 4.6 min.", "Our DFT code, r²SCAN+U relaxation in a fixed cell, 4 runs (spin-polarised, cell with vacuum): from 65 s (60 atoms, 9 k-points, 5 steps) to 10 min (120 atoms, 12 k-points, 7 steps) on 16 vCPUs (AMD EPYC), summing to 20 min.", "Our DFT code, r²SCAN+U single point, 14 runs (spin-polarised): from 10 s (20 atoms, 4×4×4 k-mesh) to 34 min (60 atoms, 100 k-points, cell with vacuum) on 16 vCPUs, summing to 68 min.", "Our DFT code, r²SCAN+U single point with band energies, 3 runs (spin-polarised, cell with vacuum): from 2.4 min (60 atoms, 12 k-points, bands at 22 k-points) to 9.7 min (120 atoms, 15 k-points, bands at 22 k-points) on 16 vCPUs (AMD EPYC), summing to 15 min.", "Our DFT code, r²SCAN+U single point with band energies (20 atoms, 36 k-points, bands at 1 k-point, spin-polarised): 17 s on 4 vCPUs (AMD EPYC).", "Our DFT code, HSE06 single point with band energies (20 atoms, 36 k-points, bands at 4 k-points, spin-polarised): 4.9 min on 16 vCPUs (AMD EPYC).", "Our DFT code, HSE06 single point, 2 runs (40 atoms, 6 k-points, spin-polarised, cell with vacuum): 25 to 28 min each on 16 vCPUs (AMD EPYC).", "Our DFT code, HSE06 single point (80 atoms, 6 k-points, spin-polarised, cell with vacuum): 2.0 h on 32 vCPUs (AMD EPYC).", "Our DFT code, HSE06 single point, with its SCF unconverged (80 atoms, 6 k-points, spin-polarised, cell with vacuum): 16 min on 32 vCPUs (AMD EPYC).", "Together these used 117 vCPU-hours.", "These runs were for 4 cuts of its faces together."]}}